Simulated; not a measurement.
{"formula": "Cs2SeBr4Cl2", "space_group": "I4/mmm", "property": "Bader charges", "method": {"name": "r²SCAN+rVV10, with Bader's analysis of the density", "program": "our DFT code", "known_error": "In our tests on over 100 crystals, our DFT code's and VASP's mean charges of an element differed by 0.01 e in the median, and by about 0.3 e at most, in perchlorates, where our DFT code's match a calculation with all the electrons."}, "notes": ["A Bader charge is not an oxidation state: in a salt it's usually smaller, and in an alloy it also counts how the atoms share the space.", "Our own script averages the atoms' charges, and gives any maximum of the density on a bond between two like atoms of a non-metal or metalloid to those atoms.", "The remaining notes are on the crystal's structure and ground state.", "The gap of a halide in r²SCAN+rVV10 is typically 25 to 35% too narrow, by our tests."], "structure": {"cell": {"a": 7.415, "c": 10.645}, "sites": [["Cs", "4d", 0, 0.5, 0.25], ["Se", "2a", 0, 0, 0], ["Br", "8h", 0.2467, 0.2467, 0], ["Cl", "4e", 0, 0, 0.2281]], "relaxed_in": "r²SCAN+rVV10", "starting_structure": "a calculated one from the Alexandria database"}, "values": {"mean_charges_e": {"Cs": 0.86, "Se": 1.0, "Br": -0.42, "Cl": -0.52}, "mean_basin_volumes_Å3": {"Cs": 36.2, "Se": 15.0, "Br": 35.6, "Cl": 31.3}}, "ground_state": {"method": "r²SCAN+rVV10", "program": "our DFT code", "energy_above_hull_meV_per_atom": 4, "magnetic_order": "none"}, "run_times": {"this_property": ["Our DFT code, r²SCAN+rVV10 single point with Bader charges (9 atoms, 5×5×5 k-mesh): 23 s on 4 vCPUs (Intel Xeon)."]}}